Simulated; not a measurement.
{"formula": "La4Ga2O9", "space_group": "P2_1/c", "property": "orbital make-up of the electronic states", "method": {"name": "r²SCAN, with Löwdin's projections of the states", "program": "our DFT code", "known_error": "In our tests on 61 crystals, our DFT code and VASP agreed within 0.05 eV on a centre and 1 point on a share nine times in ten, but another choice of orbitals often changes a share by 10 to 60% of itself, and typically moves a centre by 0.1 eV, or by 0.3 for an early metal's d and 0.7 for a metal's p."}, "notes": ["Our DFT code projects the states on free atoms' orbitals, made orthogonal by Löwdin's method, and our own script averages over energy, so counts and shares are approximate.", "A shell's centre is the mean energy of the middle 80% of its filled states, over all its element's atoms, and its marks are the means around their 10% and 90% points. Its count includes its share of the bonds, so a formally empty shell has one too.", "What a shell has below the lowest energy that is counted, as in the 2s bands of N, O and F, is left out, so its count can be short.", "Energies are from the valence-band top, and states are counted down to −12 eV, or −17 for Ga 4s. A shell may have gaps between its marks, so its centre is a mean and needn't be a level. Weight in a distant band can pull a mark far out, and the centre too.", "The shares of the highest filled and the lowest empty state are means over any states that are degenerate with them. Those within 0.3 eV can differ, since a flatter band nearby can outweigh that state.", "The d shell of La is wide enough to take in part of the neighbours' states, so its weight in the filled states can be too high.", "The f shell of La is empty in the free atom, so its count is mixed in from other states, and its weight in the filled states depends much on the projection.", "r²SCAN puts the empty f levels of La too low, so their share of the lowest empty states can be too high.", "The remaining notes are on the crystal's structure and ground state.", "The gap in r²SCAN is typically 20 to 30% too narrow, by our tests."], "caution": "Some of these results are doubtful; see the notes after them.", "values": {"filled_shells": {"La 5d": {"electrons_per_atom": 1.1, "centre_eV": -1.7, "lower_mark_eV": -3.2, "upper_mark_eV": -0.6}, "La 4f": {"electrons_per_atom": 0.2, "centre_eV": -0.78, "lower_mark_eV": -2.4, "upper_mark_eV": -0.1}, "Ga 4s": {"electrons_per_atom": 0.5, "centre_eV": -4.76, "lower_mark_eV": -7.2, "upper_mark_eV": -3.4}, "Ga 4p": {"electrons_per_atom": 0.8, "centre_eV": -2.58, "lower_mark_eV": -4.5, "upper_mark_eV": -1.4}, "O 2p": {"electrons_per_atom": 4.8, "centre_eV": -1.27, "lower_mark_eV": -3.2, "upper_mark_eV": -0.2}}, "shares_within_0.3_eV_of_the_valence_band_top_percent": {"O 2p": 90, "La 4f": 3, "La 5d": 2, "the rest": 5}, "shares_within_0.3_eV_of_the_conduction_band_bottom_percent": {"O 2p": 11, "La 5d": 8, "Ga 4s": 7, "Ga 4p": 5, "La 4f": 3, "the rest": 66}, "shares_of_the_highest_filled_state_percent": {"O 2p": 90, "La 4f": 4, "La 5d": 1, "the rest": 5}, "shares_of_the_lowest_empty_state_percent": {"O 2p": 9, "Ga 4s": 7, "La 5d": 6, "Ga 4p": 4, "La 4f": 2, "the rest": 72}}, "structure": {"cell": {"a": 7.985, "b": 11.212, "c": 11.615, "beta": 109.49}, "sites": [["La", "4e", 0.0222, 0.0982, 0.2867], ["La", "4e", 0.1665, 0.6233, 0.5734], ["La", "4e", 0.336, 0.1242, 0.915], ["La", "4e", 0.4745, 0.5847, 0.1915], ["Ga", "4e", 0.1537, 0.1894, 0.6185], ["Ga", "4e", 0.2787, 0.6922, 0.8704], ["O", "4e", 0.0707, 0.0094, 0.8992], ["O", "4e", 0.0659, 0.7479, 0.883], ["O", "4e", 0.1369, 0.2281, 0.4626], ["O", "4e", 0.2039, 0.037, 0.6776], ["O", "4e", 0.2675, 0.7194, 0.2333], ["O", "4e", 0.2769, 0.5365, 0.8237], ["O", "4e", 0.285, 0.2182, 0.2487], ["O", "4e", 0.4246, 0.0017, 0.105], ["O", "4e", 0.4234, 0.7329, 0.0222]], "relaxed_in": "r²SCAN", "starting_structure": "a measured one from the Crystallography Open Database"}, "ground_state": {"method": "r²SCAN", "program": "our DFT code", "energy_above_hull_meV_per_atom": 0, "magnetic_order": "none"}, "notes_on_the_results": {"notes": ["The rest of the states lies in shells that aren't named, such as most elements' outer s, or in no orbital, as between the atoms. At the conduction-band bottom it is so large that the named shells are a poor description. Most metals' empty p shells aren't projected on, so their neighbours' counts and shares take in part of that weight."]}, "run_times": {"this_property": ["Our DFT code, r²SCAN single point with density of states (60 atoms, 36 k-points, 200-point k-mesh for the density of states): 6.7 min on 16 vCPUs (AMD EPYC)."]}}